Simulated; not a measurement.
{"formula": "RbKSn2Bi2", "space_group": "P3m1", "property": "orbital make-up of the electronic states", "method": {"name": "r²SCAN+rVV10, with Löwdin's projections of the states", "program": "our DFT code", "known_error": "In our tests on 61 crystals, our DFT code and VASP agreed within 0.05 eV on a centre and 1 point on a share nine times in ten, but another choice of orbitals often changes a share by 10 to 60% of itself, and typically moves a centre by 0.1 eV, or by 0.3 for an early metal's d and 0.7 for a metal's p."}, "notes": ["Our DFT code projects the states on free atoms' orbitals, made orthogonal by Löwdin's method, and our own script averages over energy, so counts and shares are approximate.", "A shell's centre is the mean energy of the middle 80% of its filled states, over all its element's atoms, and its marks are the means around their 10% and 90% points. Its count includes its share of the bonds, so a formally empty shell has one too.", "Energies are from the valence-band top, and states are counted down to −17 eV. A shell may have gaps between its marks, so its centre is a mean and needn't be a level. Weight in a distant band can pull a mark far out, and the centre too.", "The shares of the highest filled and the lowest empty state are means over any states that are degenerate with them. Those within 0.3 eV can differ, since a flatter band nearby can outweigh that state.", "The rest of the states lies in shells that aren't named, such as most elements' outer s, or in no orbital, as between the atoms. Most metals' empty p shells aren't projected on, so their neighbours' counts and shares take in part of that weight.", "These states are calculated without spin–orbit coupling, which would split Bi 6p, Rb 4p and Sn 5p, and could mix or swap the make-up of the band edges.", "The remaining notes are on the crystal's structure and ground state.", "The ground state's two gaps alone don't show whether spin–orbit coupling has inverted the bands.", "Without spin–orbit coupling, the gap in r²SCAN+rVV10 of a compound of Pb, Bi or Po can be far wider than the real one, as it is in PbTe and Bi₂Te₃."], "values": {"filled_shells": {"Rb 4p": {"electrons_per_atom": 6.0, "centre_eV": -12.65, "lower_mark_eV": -12.8, "upper_mark_eV": -12.5}, "K 3p": {"electrons_per_atom": 6.0, "centre_eV": -15.29, "lower_mark_eV": -15.3, "upper_mark_eV": -15.3}, "Sn 5s": {"electrons_per_atom": 1.7, "centre_eV": -6.87, "lower_mark_eV": -9.5, "upper_mark_eV": -3.5}, "Sn 5p": {"electrons_per_atom": 2.6, "centre_eV": -2.25, "lower_mark_eV": -7.2, "upper_mark_eV": -1.0}, "Bi 6s": {"electrons_per_atom": 1.7, "centre_eV": -11.01, "lower_mark_eV": -11.8, "upper_mark_eV": -7.4}, "Bi 6p": {"electrons_per_atom": 3.6, "centre_eV": -2.45, "lower_mark_eV": -6.0, "upper_mark_eV": -1.0}}, "shares_within_0.3_eV_of_the_valence_band_top_percent": {"Bi 6p": 50, "Sn 5p": 31, "Sn 5s": 8, "Bi 6s": 2, "the rest": 9}, "shares_within_0.3_eV_of_the_conduction_band_bottom_percent": {"Sn 5p": 44, "Bi 6p": 24, "Bi 6s": 10, "Sn 5s": 8, "the rest": 15}, "shares_of_the_highest_filled_state_percent": {"Bi 6p": 59, "Sn 5p": 23, "Sn 5s": 13, "the rest": 6}, "shares_of_the_lowest_empty_state_percent": {"Sn 5p": 54, "Bi 6p": 29, "Bi 6s": 7, "Sn 5s": 1, "the rest": 10}}, "structure": {"cell": {"a": 4.511, "c": 13.246}, "sites": [["Rb", "1a", 0, 0, 0], ["K", "1b", "1/3", "2/3", 0.4997], ["Sn", "1c", "2/3", "1/3", 0.3096], ["Sn", "1c", "2/3", "1/3", 0.7966], ["Bi", "1a", 0, 0, 0.6861], ["Bi", "1b", "1/3", "2/3", 0.1991]], "relaxed_in": "r²SCAN+rVV10", "starting_structure": "a calculated one from the Open Quantum Materials Database"}, "ground_state": {"method": "r²SCAN+rVV10", "program": "our DFT code", "energy_above_hull_meV_per_atom": 0, "magnetic_order": "none"}, "notes_on_the_results": {"notes": ["The highest energy at which Rb 4p holds most of the states is −12.50 eV, and the next band begins 0.40 eV above that. The highest energy at which K 3p holds most of the states is −15.20 eV, and the next band begins 2.35 eV above that."]}, "run_times": {"this_property": ["Our DFT code, r²SCAN+rVV10 single point with density of states (6 atoms, 192 k-points, 980-point k-mesh for the density of states): 24 s on 16 vCPUs (Intel Xeon)."]}}